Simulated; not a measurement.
{"material": "amorphous Co₅₅Fe₂₄B₂₁", "nominal_atomic_percent": {"B": 21.0, "Co": 55.0, "Fe": 24.0}, "how_its_cells_were_made": "The learned potential PET-OMat-S 1.0 cooled 4 melts of about 100 atoms (starting temperature 2600 to 2800 K) at 72 to 78 K/ps, with its pressure corrected to DFT's, to 45% of their starting temperature, and then to 300 K in a few ps. VASP, in r²SCAN at one k-point, with collinear spin from a ferromagnetic start, then relaxed each glass's atoms and volume at 0 K. So fast a quench leaves more disorder than a real glass has, and the composition may really crystallise or unmix.", "cell": "Number 1 of 4. One cell's values scatter about the glass's.", "atoms_in_the_cell": {"B": 21, "Co": 55, "Fe": 24}, "structure": {"method": "A learned potential's quench, relaxed in r²SCAN by VASP.", "cubic_cell_side_angstrom": 9.983, "positions_angstrom": {"B": [[5.9, 3.82, 2.94], [1.29, 5.96, 2.0], [2.14, 0.82, 5.21], [5.25, 1.06, 7.66], [5.13, 6.06, 0.39], [9.58, 2.92, 0.84], [1.05, 3.68, 4.48], [6.66, 1.88, 6.87], [8.36, 8.92, 8.93], [3.26, 1.13, 0.81], [3.83, 6.38, 4.18], [3.72, 4.64, 6.74], [3.58, 9.09, 2.98], [1.53, 4.43, 9.09], [6.62, 8.42, 1.78], [4.79, 0.13, 3.81], [8.21, 6.05, 0.19], [5.39, 8.17, 5.48], [0.8, 8.38, 0.54], [0.56, 0.24, 2.33], [1.82, 2.98, 3.04]], "Co": [[6.61, 5.49, 9.13], [2.36, 4.89, 3.32], [9.76, 3.59, 2.86], [2.63, 8.32, 7.46], [4.5, 6.92, 8.65], [9.85, 0.17, 0.37], [1.37, 1.85, 1.46], [5.41, 4.1, 0.81], [6.53, 8.02, 9.49], [2.01, 7.16, 4.88], [2.46, 3.32, 7.59], [4.82, 0.21, 1.73], [2.55, 7.73, 9.77], [5.64, 5.12, 6.94], [8.16, 1.99, 9.7], [7.71, 3.89, 1.36], [0.98, 9.55, 6.3], [6.47, 3.18, 8.54], [5.16, 2.13, 3.92], [8.03, 7.47, 3.24], [6.78, 0.15, 3.18], [8.52, 2.63, 7.43], [7.07, 0.31, 8.07], [8.72, 7.93, 0.68], [0.27, 4.62, 7.41], [1.15, 4.23, 1.03], [4.35, 4.47, 8.76], [2.44, 5.88, 8.03], [2.81, 2.76, 5.0], [5.32, 8.11, 3.41], [9.78, 8.02, 4.9], [9.22, 3.72, 5.32], [6.77, 6.41, 1.52], [5.77, 0.51, 5.64], [4.59, 7.87, 1.1], [9.26, 5.74, 1.8], [8.7, 8.66, 6.87], [0.56, 2.53, 9.02], [4.03, 6.7, 6.19], [4.87, 1.77, 9.58], [8.65, 6.8, 8.36], [7.29, 8.65, 5.13], [8.82, 1.46, 2.01], [4.74, 2.79, 6.72], [7.89, 4.83, 7.25], [7.68, 2.42, 3.71], [2.25, 9.48, 1.45], [4.77, 5.62, 2.57], [8.3, 1.05, 5.64], [0.46, 8.5, 8.6], [8.39, 6.33, 5.68], [2.04, 0.59, 9.08], [9.01, 4.37, 9.42], [0.6, 6.92, 6.84], [4.23, 9.5, 9.39]], "Fe": [[0.61, 6.3, 9.73], [7.71, 4.94, 3.55], [4.98, 8.95, 7.31], [4.53, 4.42, 4.71], [2.95, 1.12, 3.22], [3.79, 3.19, 2.24], [3.23, 0.87, 7.01], [9.0, 9.74, 3.64], [2.95, 2.99, 9.88], [6.6, 7.25, 7.15], [1.55, 9.3, 3.9], [0.48, 1.62, 4.07], [3.55, 9.12, 5.17], [3.1, 5.54, 0.66], [0.82, 2.14, 6.45], [6.3, 2.06, 1.61], [1.96, 4.99, 5.79], [6.1, 6.3, 4.74], [9.54, 0.61, 8.0], [2.81, 7.25, 2.62], [7.27, 0.03, 0.62], [6.76, 3.49, 5.54], [0.12, 5.76, 4.1], [0.39, 7.8, 2.47]]}}, "density": {"method": "The volume that VASP's r²SCAN gave after the learned potential's quench.", "known_error": "Against 31 measured amorphous metals it was 3% high on average, and its root-mean-square error in a change was 9%.", "g_per_cm3": 8.02}}